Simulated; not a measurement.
{"formula": "ScPd2Au", "space_group": "P4/mmm", "property": "electric field gradients and quadrupole couplings", "method": {"name": "r²SCAN", "program": "our DFT code", "known_error": "These runs use's own PAW data, which differ from the ground state's."}, "notes": ["The gradients are for atoms at rest. Vzz is the tensor's principal value of largest size. A coupling is the size of eQVzz/h, for the isotope's tabulated quadrupole moment Q (Stone, IAEA, INDC(NDS)-0833, 2021).", "Spin–orbit coupling is left out, which can move the gradients at and beside Au. In our tests it moved some heavy elements' by next to nothing, and Bi's in Bi₂Se₃ by over half."], "caution": "Some of these results are doubtful; see the notes after them.", "structure": {"cell": {"a": 4.076, "c": 3.907}, "sites": [["Sc", "1a", 0, 0, 0], ["Pd", "2e", 0, 0.5, 0.5], ["Au", "1c", 0.5, 0.5, 0]], "relaxed_in": "r²SCAN", "starting_structure": "a calculated one from the Open Quantum Materials Database"}, "values": {"sites": {"Sc": {"Vzz_1e21_V_per_m2": 0.33, "asymmetry": 0.0, "isotope": "45Sc", "quadrupole_coupling_size_MHz": 1.77, "highest_NQR_line_MHz": 0.379}, "Pd": {"Vzz_1e21_V_per_m2": -7.99, "asymmetry": 0.1, "isotope": "105Pd", "quadrupole_coupling_size_MHz": 127, "highest_NQR_line_MHz": 38.2}, "Au": {"Vzz_1e21_V_per_m2": -12.3, "asymmetry": 0.0, "Vzz_axis": "along c", "isotope": "197Au", "quadrupole_coupling_size_MHz": 162, "highest_NQR_line_MHz": 81.1}}}, "ground_state": {"method": "r²SCAN", "program": "our DFT code", "energy_above_hull_meV_per_atom": 0, "magnetic_order": "none"}, "notes_on_the_results": {"notes": ["By Löwdin's projections in our DFT code, Au's d orbitals hold 9.62 electrons, and dxy + dx²−y² − (dxz + dyz)/2 − dz² is −0.03, with z along the axis of Vzz. These counts move charge from anions to cations, so they compare only between sites with like neighbours, and to about 0.03 electron. A positive imbalance makes Vzz more positive, but uneven p orbitals, which aren't counted, often outweigh it.", "The gradient at Pd is what is left of large parts that cancel. In our repeats of gradients over 0.3 × 10²¹ V/m² that passed our other checks, our DFT code's and VASP's sizes differed by over a quarter at 3 of 36 sites of Pd.", "The gradient at Au is less sure than the known error says. Those of linear gold(I) were 11 to 38% too small, and those of square-planar gold(III) up to 1.9 mm/s off, most of all where the measured one is near zero.", "At Sc and Pd, a coarser mesh of k-points may change the gradient by up to a quarter, or by 0.04 × 10²¹ V/m² where it is small."]}, "run_times": {"this_property": ["Our DFT code, r²SCAN single point with electric field gradients (4 atoms, 15,200 k-points): 2.4 min on 4 vCPUs (Intel Xeon).", "Our DFT code, r²SCAN single point with electric field gradients on a coarser k-mesh as a check (4 atoms, 5,880 k-points): 56 s on 4 vCPUs (Intel Xeon).", "Our DFT code, r²SCAN single point (4 atoms, 3,168 k-points): 20 s on 4 vCPUs (AMD EPYC).", "Together these used 15 vCPU-minutes."]}}